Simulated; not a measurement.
{"formula": "NaHgSb", "space_group": "P6_3mc", "property": "orbital make-up of the electronic states", "method": {"name": "r²SCAN+rVV10, with Löwdin's projections of the states", "program": "our DFT code", "known_error": "In our tests on 61 crystals, our DFT code and VASP agreed within 0.05 eV on a centre and 1 point on a share nine times in ten, but another choice of orbitals often changes a share by 10 to 60% of itself, and typically moves a centre by 0.1 eV, or by 0.3 for an early metal's d and 0.7 for a metal's p."}, "notes": ["Our DFT code projects the states on free atoms' orbitals, made orthogonal by Löwdin's method, and our own script averages over energy, so counts and shares are approximate.", "A shell's centre is the mean energy of the middle 80% of its filled states, over all its element's atoms, and its marks are the means around their 10% and 90% points. Its count includes its share of the bonds, so a formally empty shell has one too.", "Energies are from the Fermi level, and states are counted down to −17 eV. A shell may have gaps between its marks, so its centre is a mean and needn't be a level. Weight in a distant band can pull a mark far out, and the centre too.", "Densities of states are of both spins, and are converged to about 5%, except beside narrow peaks and in dips. Those at the Fermi level are averaged over about 0.1 eV, so beside a steep edge they take in its tail.", "The rest of the states lies in shells that aren't named, such as most elements' outer s, or in no orbital, as between the atoms. Most metals' empty p shells aren't projected on, so their neighbours' counts and shares take in part of that weight.", "These states are calculated without spin–orbit coupling, which would split Hg 5d and Sb 5p."], "caution": "The crystal's structure or ground state is in some doubt; see the notes after the results.", "structure": {"cell": {"a": 4.789, "c": 7.734}, "sites": [["Na", "2a", 0, 0, 0], ["Hg", "2b", "1/3", "2/3", 0.18], ["Sb", "2b", "1/3", "2/3", 0.7892]], "relaxed_in": "r²SCAN+rVV10", "starting_structure": "a calculated one from the Open Quantum Materials Database"}, "values": {"filled_shells": {"Hg 5d": {"electrons_per_atom": 9.9, "centre_eV": -7.87, "lower_mark_eV": -8.2, "upper_mark_eV": -7.4}, "Sb 5s": {"electrons_per_atom": 1.8, "centre_eV": -9.6, "lower_mark_eV": -10.7, "upper_mark_eV": -5.0}, "Sb 5p": {"electrons_per_atom": 4.4, "centre_eV": -2.66, "lower_mark_eV": -6.4, "upper_mark_eV": -1.0}}, "states_at_the_fermi_level_per_eV_per_atom": 0.038, "mean_states_per_eV_per_atom_in_ranges_from_the_fermi_level": {"−1.5 to 0 eV": 0.28, "−0.3 to 0 eV": 0.06, "0 to 0.3 eV": 0.019, "0 to 1.5 eV": 0.34}, "shares_at_the_fermi_level_percent": {"Sb 5p": 73, "Hg 5d": 4, "Sb 5s": 3, "the rest": 20}, "states_at_the_fermi_level_per_eV_per_atom_of_its_element": {"Hg 5d": 0.005, "Sb 5s": 0.004, "Sb 5p": 0.082}}, "ground_state": {"method": "r²SCAN+rVV10", "program": "our DFT code", "energy_above_hull_meV_per_atom": 0, "magnetic_order": "none"}, "notes_on_the_results": {"notes": ["Within 1.5 eV of the Fermi level the density of states, per eV and atom and averaged over about 0.1 eV, is highest (0.77) at −1.40 eV. It stays above half of that from −2.88 to −1.12 eV, which reaches beyond those 1.5 eV. Within 1.5 eV of the Fermi level it is lowest (0.018) at +0.15 eV.", "The remaining notes are on the crystal's structure and ground state.", "Only estimates put some other structures of this formula higher, so one may still be lower. They rest partly on a stored DFT result in our DFT code's r²SCAN, shifted by a fit to the scale of our DFT code's r²SCAN+rVV10, and partly on structures that a learned potential relaxed, and DFT didn't."]}, "run_times": {"this_property": ["Our DFT code, r²SCAN+rVV10 single point with density of states (6 atoms, 405 k-points, 2,304-point k-mesh for the density of states): 20 s on 16 vCPUs (Intel Xeon)."]}}